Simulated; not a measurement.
{"formula": "SrDy2S4", "space_group": "Pnma", "property": "orbital make-up of the electronic states", "method": {"name": "r²SCAN, with Löwdin's projections of the states", "program": "our DFT code", "known_error": "In our tests on 61 crystals, our DFT code and VASP agreed within 0.05 eV on a centre and 1 point on a share nine times in ten, but another choice of orbitals often changes a share by 10 to 60% of itself, and typically moves a centre by 0.1 eV, or by 0.3 for an early metal's d and 0.7 for a metal's p."}, "notes": ["Our DFT code projects the states on free atoms' orbitals, made orthogonal by Löwdin's method, and our own script averages over energy, so counts and shares are approximate.", "A shell's centre is the mean energy of the middle 80% of its filled states, over all its element's atoms, and its marks are the means around their 10% and 90% points. Its count includes its share of the bonds, so a formally empty shell has one too.", "Energies are from the valence-band top, and states are counted down to −17 eV. A shell may have gaps between its marks, so its centre is a mean and needn't be a level. Weight in a distant band can pull a mark far out, and the centre too.", "The shares of the highest filled and the lowest empty state are means over any states that are degenerate with them. Those within 0.3 eV can differ, since a flatter band nearby can outweigh that state.", "The rest of the states lies in shells that aren't named, such as most elements' outer s, or in no orbital, as between the atoms. Most metals' empty p shells aren't projected on, so their neighbours' counts and shares take in part of that weight.", "The empty d shell of Sr is projected on for the shares, and not for the counts.", "The d shells of Sr and Dy are wide enough to take in part of the neighbours' states, so their weight in the filled states can be too high.", "The remaining notes are on the crystal's structure and ground state.", "Dy is calculated as trivalent, with its 4f electrons held in the core, so their moment and levels are left out. Its PAW file is pslibrary's, regenerated with an added f projector that was set by agreement with VASP.", "The gap in r²SCAN is usually too narrow, but the 4f levels that are left out, above all Pr's and Tb's, can really lie inside a wide gap, and make the real one narrower still."], "values": {"filled_shells": {"Dy 5d": {"electrons_per_atom": 1.8, "centre_eV": null, "lower_mark_eV": null, "upper_mark_eV": -1.2}, "S 3p": {"electrons_per_atom": 4.9, "centre_eV": -1.82, "lower_mark_eV": -3.1, "upper_mark_eV": -0.7}}, "shares_within_0.3_eV_of_the_valence_band_top_percent": {"S 3p": 94, "Dy 5d": 3, "Sr 4d": 1, "the rest": 2}, "shares_within_0.3_eV_of_the_conduction_band_bottom_percent": {"Dy 5d": 61, "Sr 4d": 24, "S 3p": 7, "the rest": 8}, "shares_of_the_highest_filled_state_percent": {"S 3p": 96, "Dy 5d": 2, "the rest": 2}, "shares_of_the_lowest_empty_state_percent": {"Dy 5d": 60, "Sr 4d": 26, "S 3p": 5, "the rest": 9}}, "structure": {"cell": {"a": 12.018, "b": 3.986, "c": 14.331}, "sites": [["Sr", "4c", 0.2421, 0.25, 0.1619], ["Dy", "4c", 0.0674, 0.25, 0.3897], ["Dy", "4c", 0.0813, 0.25, 0.8992], ["S", "4c", 0.0859, 0.25, 0.5783], ["S", "4c", 0.2929, 0.25, 0.8259], ["S", "4c", 0.3704, 0.25, 0.5272], ["S", "4c", 0.4767, 0.25, 0.284]], "relaxed_in": "r²SCAN", "starting_structure": "a calculated one from the Materials Project"}, "ground_state": {"method": "r²SCAN", "program": "our DFT code", "energy_above_hull_meV_per_atom": 0, "magnetic_order_without_4f_moments": "none"}, "notes_on_the_results": {"notes": ["Part of Dy 5d lies far down, among the s bands, which pull its lower mark down to −11.5 eV, and can pull its centre too, which comes out at −3.34 eV, so neither is given as a value."]}, "run_times": {"this_property": ["Our DFT code, r²SCAN single point with density of states, 2 runs (28 atoms, 63 k-points, 280-point k-mesh for the density of states): 80 to 85 s each on 16 vCPUs (AMD EPYC).", "Of these, the runs added for the analysis of the shells (methods run: r²SCAN) used 21 vCPU-minutes.", "Of these, the runs added for the analysis of the band edges (methods run: r²SCAN) used 23 vCPU-minutes.", "A calculation may also rest on runs that weren't added for it."]}}